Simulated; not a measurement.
{"subject": "A step of wet etching: the Si–N bond of Si(OSi(OH)₃)(OH)₂–NHSiH₃, attacked in water by H₂F₃⁻, with 3 further water molecules", "context": "The cluster is a free molecule that stands for one site of nitride with silica on it, with no lattice to hold it. The etchant is met in concentrated HF. Clusters and etchants are crossed systematically, so this needn't be a workable etch, and one step's rate isn't a film's etch rate.", "cluster_smiles": "O[Si](O)(O)O[Si:1](O)(O)[NH:2][SiH3]", "etchant_smiles": "[F-:3].F.F", "numbered_atoms": "1 is the centre, 2 leaves it, and 3 or an atom like it attacks. Protons on N, O, S and halogens are free to move, so the names are of the starting forms.", "total_charge": -1, "method": {"search": "A learned potential (OrbMol-v2), with a correction for the solvent that we fitted to DFT, searched at random for the complexes, intermediates and saddles, with protons passing directly or by way of the other molecules. It kept only paths on which the named etchant breaks the named bond, though a water may bind the centre too, and which leave the cluster's other bonds whole. So an attack by another of the molecules, on another bond or on a capping group may be faster. Most of that search ran on a quicker network that we taught to copy the potential, which then refined the lowest. All structures are closed shells, so no path by way of radicals, or of the solid's own electrons and holes, was searched.", "structures_and_vibrations": "B3LYP-D4 in PySCF, in a C-PCM continuum of water with SMD's radii (but at least 2 Å for metals), then converged the lowest candidates, followed each saddle downhill to both its ends by relaxations in short steps, and gave the vibrations, by differences of its forces. Its basis is def2-SVP on H to F, and def2-TZVP on heavier atoms without the main groups' f functions, with diffuse functions on N, chalcogens and halogens. Every structure, vibration and energy here is from DFT or beyond. ", "energies": "Final energies are single points by PySCF, in the def2-TZVPD basis with density fitting, in SMD's continuum of water at 25 °C, with SMD18's radii for Br and I and at least 2 Å for each metal. Elements past Kr have def2's scalar-relativistic core potentials, and there is no other relativity, no spin–orbit coupling and no counterpoise correction. The second continuum is C-PCM, with 1.2 times the van der Waals radii (1.32 Å for H, and at least 2.4 Å for metals) and no surface tensions. The values in a vacuum are on the same structures. There most ions with two or more negative charges don't bind their last electrons, which only the basis holds in. CCSD(T) is a composite estimate of its basis limit in a vacuum, with ωB97M-V's solvation energy added: Hartree–Fock in quadruple zeta, MP2's correlation extrapolated from triple and quadruple zeta (both by PySCF), and Psi4's DLPNO-CCSD(T) less its local MP2 in triple zeta, with its normal cut-offs, but for a tight one on pairs and looser ones on triples. The bases are jun-cc-pV(n+d)Z for H, B to F and Al to Cl, cc-pwCVnZ for the d block, and aug-cc-pwCVnZ less its highest diffuse shell for the heavier p block, with core potentials from Cu on. The d block's outer cores and the heavier p block's d shells are correlated, and other cores are frozen. On 14 small reactions of ours, the local approximation was 0.014 eV (0.6% of their mean size) from canonical CCSD(T) on average, and at most 0.04 eV (3%), and bound every complex a little too weakly.", "charges_and_bond_orders": "Charges, Wiberg's bond orders (both in intrinsic atomic orbitals) and frontier levels are ωB97M-V's in SMD. Atoms are numbered by their lines in that point's own structure, and angles are in degrees.", "free_energies": "A free energy adds to each method's energy the zero-point and thermal terms of a rigid rotor and harmonic oscillator, with Grimme's free-rotor entropy for soft modes, at 1 mol/L. Each state is the lowest arrangement that was found for it, with no symmetry number or entropy of conformers, so values are for one bond. Changes of conformer and of hydrogen bonds, the moves of protons away from an intermediate's centre or within the reactants' and products' complexes, and a metal's uptake of water are all taken to be fast.", "barriers_and_rates": "The barrier is the largest rise in free energy along the path, from the separate reactants, their complex, or any intermediate that is reached before that rise's top. B3LYP-D4, with estimated thermal terms, judges which minima off the path are so reached. But where such a minimum seemed deep enough to raise the barrier, and its way in lay within about 30 kJ/mol of that top, ωB97M-V at 25 °C settles it for all methods. Every method's barrier is along the path that is lowest by ωB97M-V, which needn't be its own lowest. Rates are Eyring's, with no tunnelling or recrossing. The continuum is that of pure water at 25 °C at every temperature, which is a rough stand-in for a hot or concentrated bath, and its own entropy is counted in the energy. Bringing molecules together costs a gas's entropy here, so a barrier from the separate reactants probably grows too fast with temperature, by roughly 15 kJ/mol in 100 K, and these rates give no reliable activation energy."}, "known_errors": "These calculations missed their check against measurements, in every method. On 31 measured rates of molecules in water, ωB97M-V's barriers are 13 kJ/mol (17%) off on average, which is over a hundredfold in rate. It orders 49 of 53 clearly different pairs of molecules' rates rightly, but its differences are about as far off as the measured ones are large. Against 19 etch rates of Si, Ge and their compounds, each taken as one site's barrier, it's 27 kJ/mol (30%) off, and orders only 16 of 21 clear pairs rightly, so it doesn't predict selectivities. Its 22 activation energies are 30 kJ/mol (51%) too low on average. No molecule tested an oxidation, fluoride's attack on Si, or any bond of Si or Ge but Si–O, and nothing tested HfO₂, ZrO₂, a low-k film or any III–V compound but AlN. For Si–N bonds, ωB97M-V's barriers are 38 kJ/mol (40%) too low on average against six etch rates of silicon nitride, and they wrongly make it faster than silica in dilute HF. In our own tests, three new searches in place of the one, with an earlier and less thorough way of following them up, moved 102 barriers by 4 kJ/mol (6%) on average, 13 of them by over 10, and by at most 26. Converging and vibrating the structures again in a triple-zeta basis on every atom moved 21 smaller cases' barriers by 1.2 kJ/mol (1.4%) on average, and by at most 4. The forces leave out the grid's response. Adding it, on a finer grid, moved 34 structures' free energies by 0.3 kJ/mol on average (0.4% of a typical barrier), and by at most 3.", "separate_reactants": {"about": "The zero of every level is the cluster alone at 1 mol/L, and the etchant together with its waters at 1 mol/L, each in the continuum.", "cluster": {"centre": "Si6", "centre's_charge": 1.92, "centre's_neighbours": [{"atoms": "Si6–N9", "group": "NH(Si), which leaves", "length_ang": 1.702, "bond_order": 0.79, "charge": -1.21, "hydrogen_bonds_accepted": 0}, {"atoms": "Si6–O5", "group": "O(Si)", "length_ang": 1.635, "bond_order": 0.68, "charge": -1.02, "hydrogen_bonds_accepted": 0, "angle_from_the_leaving_atom": 104}, {"atoms": "Si6–O7", "group": "OH", "length_ang": 1.637, "bond_order": 0.76, "charge": -0.91, "hydrogen_bonds_accepted": 0, "angle_from_the_leaving_atom": 115}, {"atoms": "Si6–O8", "group": "OH", "length_ang": 1.64, "bond_order": 0.75, "charge": -0.91, "hydrogen_bonds_accepted": 0, "angle_from_the_leaving_atom": 115}], "highest_filled_eV": -9.941, "lowest_empty_eV": 0.56, "imaginary_modes_counted_as_real_per_cm": ["16i"]}, "etchant_with_its_waters": {"molecules": "HF₂⁻ + HF + 3 H₂O", "highest_filled_eV": -11.493}}, "mechanism": "associative: the centre takes a new group, and the bond breaks afterwards", "lowest_path_found": [{"point": "the reactants' complex", "molecules": "Si₃H₁₀NO₆⁺ + HF₂⁻ + F⁻ + 3 H₂O", "free_energy_at_25_C_kJ_per_mol": {"ωB97M-V": 14.0, "PBE0-D3(BJ)": 7.0, "r²SCAN-D4": -3.2, "LC-ωPBE-D3(BJ)": 16.2, "ωB97M-V in C-PCM": 17.9}, "energy_without_thermal_terms_by_ωB97M-V_kJ_per_mol": -72.1, "centre": "Si6", "centre's_charge": 1.91, "centre's_neighbours": [{"atoms": "Si6–N9", "group": "NH₂(Si), which leaves", "length_ang": 1.801, "bond_order": 0.59, "charge": -0.99, "hydrogen_bonds_accepted": 0}, {"atoms": "Si6–O5", "group": "O(Si)", "length_ang": 1.611, "bond_order": 0.75, "charge": -1.02, "hydrogen_bonds_accepted": 0, "angle_from_the_leaving_atom": 106}, {"atoms": "Si6–O7", "group": "OH", "length_ang": 1.62, "bond_order": 0.79, "charge": -0.92, "hydrogen_bonds_accepted": 0, "angle_from_the_leaving_atom": 104}, {"atoms": "Si6–O8", "group": "OH", "length_ang": 1.613, "bond_order": 0.82, "charge": -0.93, "hydrogen_bonds_accepted": 0, "angle_from_the_leaving_atom": 106}]}, {"point": "saddle 1", "what": "Between the two ends of its descents, Si6–F11 forms.", "unstable_mode_per_cm": "136i", "that_mode_mostly_changes": ["Si6–F11"], "free_energy_at_25_C_kJ_per_mol": {"ωB97M-V": 33.9, "PBE0-D3(BJ)": 36.1, "r²SCAN-D4": 21.6, "LC-ωPBE-D3(BJ)": 41.7, "ωB97M-V in C-PCM": 40.6}, "energy_without_thermal_terms_by_ωB97M-V_kJ_per_mol": -59.5, "centre": "Si6", "centre's_charge": 1.89, "centre's_neighbours": [{"atoms": "Si6–N9", "group": "NH₂(Si), which leaves", "length_ang": 1.844, "bond_order": 0.54, "charge": -0.96, "hydrogen_bonds_accepted": 0}, {"atoms": "Si6–O5", "group": "O(Si)", "length_ang": 1.614, "bond_order": 0.74, "charge": -1.01, "hydrogen_bonds_accepted": 0, "angle_from_the_leaving_atom": 101}, {"atoms": "Si6–O7", "group": "OH", "length_ang": 1.629, "bond_order": 0.78, "charge": -0.9, "hydrogen_bonds_accepted": 0, "angle_from_the_leaving_atom": 97}, {"atoms": "Si6–O8", "group": "OH", "length_ang": 1.624, "bond_order": 0.8, "charge": -0.9, "hydrogen_bonds_accepted": 1, "angle_from_the_leaving_atom": 99}, {"atoms": "Si6–F11", "group": "F", "length_ang": 2.465, "bond_order": 0.14, "charge": -0.68, "hydrogen_bonds_accepted": 2, "angle_from_the_leaving_atom": 171}]}, {"point": "intermediate 1", "what": "an adduct", "molecules": "Si₃H₁₀NO₆F + HF₂⁻ + 3 H₂O", "free_energy_at_25_C_kJ_per_mol": {"ωB97M-V": -28.2, "PBE0-D3(BJ)": -21.0, "r²SCAN-D4": -34.7, "LC-ωPBE-D3(BJ)": -19.3, "ωB97M-V in C-PCM": -23.3}, "energy_without_thermal_terms_by_ωB97M-V_kJ_per_mol": -118.9, "centre": "Si6", "centre's_charge": 1.89, "centre's_neighbours": [{"atoms": "Si6–N9", "group": "NH₂(Si), which leaves", "length_ang": 1.985, "bond_order": 0.41, "charge": -0.95, "hydrogen_bonds_accepted": 0}, {"atoms": "Si6–O5", "group": "O(Si)", "length_ang": 1.662, "bond_order": 0.66, "charge": -1.03, "hydrogen_bonds_accepted": 0, "angle_from_the_leaving_atom": 88}, {"atoms": "Si6–O7", "group": "OH", "length_ang": 1.667, "bond_order": 0.72, "charge": -0.91, "hydrogen_bonds_accepted": 0, "angle_from_the_leaving_atom": 86}, {"atoms": "Si6–O8", "group": "OH", "length_ang": 1.663, "bond_order": 0.7, "charge": -0.9, "hydrogen_bonds_accepted": 1, "angle_from_the_leaving_atom": 86}, {"atoms": "Si6–F11", "group": "F", "length_ang": 1.71, "bond_order": 0.51, "charge": -0.64, "hydrogen_bonds_accepted": 0, "angle_from_the_leaving_atom": 178}]}, {"point": "saddle 2", "what": "Between the two ends of its descents, Si6–N9 breaks.", "unstable_mode_per_cm": "123i", "that_mode_mostly_changes": ["Si6–N9"], "free_energy_at_25_C_kJ_per_mol": {"ωB97M-V": -17.0, "PBE0-D3(BJ)": -8.9, "r²SCAN-D4": -22.4, "LC-ωPBE-D3(BJ)": -3.6, "ωB97M-V in C-PCM": -13.7}, "energy_without_thermal_terms_by_ωB97M-V_kJ_per_mol": -99.0, "centre": "Si6", "centre's_charge": 1.95, "centre's_neighbours": [{"atoms": "Si6–N9", "group": "NH₂(Si), which leaves", "length_ang": 2.49, "bond_order": 0.18, "charge": -0.98, "hydrogen_bonds_accepted": 0}, {"atoms": "Si6–O5", "group": "O(Si)", "length_ang": 1.625, "bond_order": 0.7, "charge": -1.02, "hydrogen_bonds_accepted": 0, "angle_from_the_leaving_atom": 83}, {"atoms": "Si6–O7", "group": "OH", "length_ang": 1.647, "bond_order": 0.75, "charge": -0.91, "hydrogen_bonds_accepted": 0, "angle_from_the_leaving_atom": 77}, {"atoms": "Si6–O8", "group": "OH", "length_ang": 1.632, "bond_order": 0.77, "charge": -0.9, "hydrogen_bonds_accepted": 1, "angle_from_the_leaving_atom": 84}, {"atoms": "Si6–F11", "group": "F", "length_ang": 1.65, "bond_order": 0.57, "charge": -0.61, "hydrogen_bonds_accepted": 0, "angle_from_the_leaving_atom": 175}], "other_imaginary_modes_counted_as_real_per_cm": ["20i"]}, {"point": "the products' complex", "molecules": "Si₂H₅O₆F + SiH₆N⁺ + 2 F⁻ + 3 H₂O", "free_energy_at_25_C_kJ_per_mol": {"ωB97M-V": -58.6, "PBE0-D3(BJ)": -60.9, "r²SCAN-D4": -74.4, "LC-ωPBE-D3(BJ)": -50.3, "ωB97M-V in C-PCM": -51.4}, "energy_without_thermal_terms_by_ωB97M-V_kJ_per_mol": -145.6, "centre": "Si6", "centre's_charge": 2.0, "centre's_neighbours": [{"atoms": "Si6–N9", "group": "NH₃(Si), which leaves", "length_ang": 3.821, "bond_order": 0, "charge": -0.8, "hydrogen_bonds_accepted": 0}, {"atoms": "Si6–O5", "group": "O(Si)", "length_ang": 1.614, "bond_order": 0.73, "charge": -1.03, "hydrogen_bonds_accepted": 0}, {"atoms": "Si6–O7", "group": "OH", "length_ang": 1.613, "bond_order": 0.81, "charge": -0.95, "hydrogen_bonds_accepted": 0}, {"atoms": "Si6–O8", "group": "OH", "length_ang": 1.621, "bond_order": 0.78, "charge": -0.94, "hydrogen_bonds_accepted": 1}, {"atoms": "Si6–F11", "group": "F", "length_ang": 1.613, "bond_order": 0.61, "charge": -0.59, "hydrogen_bonds_accepted": 0}]}], "barrier": {"at_25_C_kJ_per_mol": {"ωB97M-V": 33.9, "PBE0-D3(BJ)": 36.1, "r²SCAN-D4": 24.7, "LC-ωPBE-D3(BJ)": 41.7, "ωB97M-V in C-PCM": 40.6}, "range_over_the_methods_kJ_per_mol": 17.0, "that_range_as_percent_of_ωB97M-V's_barrier": 50, "by_ωB97M-V_it_runs": "from the separate reactants to saddle 1", "its_parts_by_ωB97M-V_kJ_per_mol": {"energy_in_a_vacuum": -120.6, "the_continuum": 61.1, "zero_point_energy": 26.2, "thermal_enthalpy": -7.5, "minus_T_times_entropy": 74.7}, "the_same_rise_by_the_structures'_B3LYP-D4_kJ_per_mol": 31.5}, "rates": [{"celsius": 25, "barrier_by_ωB97M-V_kJ_per_mol": 33.9, "log10_of_the_rate_per_second_with_1_mol_per_L_of_etchant": {"ωB97M-V": 6.9, "PBE0-D3(BJ)": 6.5, "r²SCAN-D4": 8.5, "LC-ωPBE-D3(BJ)": 5.5, "ωB97M-V in C-PCM": 5.7}, "log10_of_the_dilute_rate_constant_from_the_separate_reactants_by_ωB97M-V_L_per_mol_s": 6.9}, {"celsius": 80, "barrier_by_ωB97M-V_kJ_per_mol": 47.4, "log10_of_the_rate_per_second_with_1_mol_per_L_of_etchant": {"ωB97M-V": 5.9, "PBE0-D3(BJ)": 5.5, "r²SCAN-D4": 7.7, "LC-ωPBE-D3(BJ)": 4.7, "ωB97M-V in C-PCM": 4.9}}], "net_reaction": {"about": "That bond's reaction with the neutral reagent, between separate molecules in the continuum with no explicit water, each at 1 mol/L but for water, which is pure. Against eight measured equilibria, ωB97M-V's net reactions are 28 kJ/mol (109%) too favourable for the four in which HF replaces a borate's OH, and 6 (47%) off on average for the rest. Against the NBS tables (Wagman et al., J. Phys. Chem. Ref. Data 11, Suppl. 2, 1982), ωB97M-V in SMD hydrates a lone HF 14 kJ/mol (43%) too weakly, and a water 4 kJ/mol (16%) too strongly, which by itself makes the side with HF too high.", "smiles": "F + O[Si](O)(O)O[Si](O)(O)N[SiH3] >> N[SiH3] + O[Si](O)(O)O[Si](O)(O)F", "free_energy_at_25_C_kJ_per_mol": {"ωB97M-V": -68.6, "PBE0-D3(BJ)": -64.0, "r²SCAN-D4": -74.2, "LC-ωPBE-D3(BJ)": -61.9, "CCSD(T)": -69.9, "ωB97M-V in C-PCM": -72.2}, "energy_without_thermal_terms_by_ωB97M-V_kJ_per_mol": -58.9}, "other_saddles_or_held_points": {"about": "These are the structures' own B3LYP-D4 energies, with no thermal terms, above the reactants' complex. None is on the paths above.", "list": [{"between": ["an adduct", "an adduct"], "is_a_saddle": true, "energy_kJ_per_mol": 43.2, "changing_bonds_ang": ["N–H 1.31", "F–H 1.44", "O–H 1.22", "O–H 1.04"]}, {"between": ["intermediate 1", "an adduct"], "is_a_saddle": true, "energy_kJ_per_mol": 45.8, "changing_bonds_ang": ["N–H 1.34", "F–H 1.11", "F–H 1.17", "O–H 1.19"]}, {"between": ["the reactants' complex", "an adduct"], "is_a_saddle": true, "energy_kJ_per_mol": 57.2, "changing_bonds_ang": ["Si–F 2.34", "F–H 1.05", "O–H 1.34"]}]}, "starts_in_the_search": 9730, "series": ["Si(OH)₂R–NHSiH₃, in which what changes is the group R on the centre", "Si(OSi(OH)₃)(OH)₂–NHSiH₃ with each etchant"], "structures_ang": {"the separate cluster": ["O -2.575 -1.842 -0.080", "Si -1.360 -1.075 -0.852", "O -0.640 -1.980 -2.007", "O -1.985 0.238 -1.595", "O -0.277 -0.688 0.290", "Si 0.190 0.273 1.528", "O 0.645 -0.624 2.820", "O -1.072 1.108 2.158", "N 1.421 1.245 0.867", "Si 2.025 1.239 -0.762", "H -3.312 -2.202 -0.596", "H -0.121 -2.755 -1.745", "H -1.404 0.783 -2.149", "H 1.427 -1.189 2.734", "H -1.462 1.815 1.622", "H 1.875 1.906 1.500", "H 2.972 2.371 -0.892", "H 2.731 -0.025 -1.098", "H 0.921 1.402 -1.743"], "the reactants' complex": ["O -3.178 0.209 -0.473", "Si -1.689 0.847 -0.607", "O -1.556 1.425 -2.116", "O -1.501 1.980 0.560", "O -0.544 -0.311 -0.379", "Si 0.461 -1.168 0.543", "O 0.165 -2.757 0.427", "O 0.595 -0.599 2.047", "N 2.086 -0.984 -0.209", "Si 2.445 -1.865 -1.771", "F -3.337 -1.286 1.712", "F 2.362 1.487 -0.759", "F -2.268 -3.275 1.297", "O 0.946 1.848 -2.914", "O -1.661 0.451 2.961", "O 0.967 2.867 0.942", "H -3.343 -0.347 0.329", "H 2.226 0.088 -0.414", "H -0.578 2.347 0.708", "H -0.729 -3.064 0.727", "H -0.222 -0.201 2.478", "H 2.817 -1.210 0.482", "H 3.652 -1.224 -2.326", "H 1.262 -1.666 -2.626", "H 2.672 -3.281 -1.435", "H -0.633 1.622 -2.450", "H -2.783 -2.339 1.498", "H 1.519 1.742 -2.105", "H 1.108 2.751 -3.227", "H -1.721 1.168 2.295", "H -2.332 -0.203 2.657", "H 1.251 2.600 1.830", "H 1.542 2.346 0.316"], "saddle 1": ["O -3.079 0.895 0.142", "Si -1.556 1.139 -0.346", "O -1.668 1.574 -1.911", "O -0.860 2.288 0.594", "O -0.652 -0.230 -0.228", "Si 0.541 -1.048 0.486", "O 0.285 -2.643 0.702", "O 1.462 -0.211 1.529", "N 1.740 -1.201 -0.906", "Si 1.275 -2.216 -2.356", "F -0.988 -1.210 2.412", "F 0.518 1.786 -3.409", "F 2.262 1.228 -2.019", "O 1.821 2.479 0.308", "O -0.189 1.099 3.245", "O -3.488 -0.908 2.033", "H -3.270 0.220 0.857", "H 1.967 -0.237 -1.267", "H 0.115 2.446 0.463", "H -0.330 -2.786 1.446", "H 0.996 0.271 2.263", "H 2.636 -1.551 -0.533", "H -0.128 -1.890 -2.663", "H 1.460 -3.625 -1.969", "H 2.190 -1.814 -3.441", "H -0.854 1.673 -2.459", "H 1.339 1.527 -2.777", "H 2.003 1.715 0.884", "H 2.021 2.126 -0.591", "H -0.528 1.694 2.549", "H -0.666 0.243 3.081", "H -2.517 -1.105 2.207", "H -3.859 -1.727 1.672"], "intermediate 1": ["O -3.400 0.975 -0.459", "Si -1.832 1.174 -0.893", "O -1.929 1.891 -2.350", "O -1.107 2.114 0.243", "O -1.009 -0.221 -1.028", "Si -0.329 -1.385 -0.056", "O -0.589 -2.984 -0.446", "O 0.789 -0.901 1.077", "N 1.190 -1.472 -1.331", "Si 2.714 -2.221 -0.742", "F -1.625 -1.361 1.059", "F 0.409 2.081 -3.555", "F 1.993 1.153 -2.191", "O 1.531 1.725 0.397", "O -1.780 1.784 2.904", "O 0.019 -0.178 3.567", "H -3.576 0.515 0.375", "H 0.852 -1.953 -2.171", "H -0.109 2.056 0.306", "H -1.329 -3.388 0.031", "H 0.453 -0.715 1.993", "H 1.403 -0.507 -1.648", "H 2.394 -3.329 0.178", "H 3.512 -1.169 -0.086", "H 3.439 -2.745 -1.923", "H -1.081 1.994 -2.851", "H 1.183 1.632 -2.898", "H 1.440 0.806 0.731", "H 1.780 1.602 -0.548", "H -2.692 1.457 2.935", "H -1.595 1.927 1.945", "H -0.667 0.514 3.381", "H -0.451 -0.872 4.053"], "saddle 2": ["O 2.832 0.183 1.815", "Si 1.410 0.950 1.639", "O 1.098 1.511 3.147", "O 1.458 2.216 0.617", "O 0.234 -0.068 1.145", "Si -0.300 -1.535 0.694", "O -1.255 -2.339 1.768", "O -0.473 -1.770 -0.912", "N -2.478 -0.342 0.507", "Si -2.575 1.068 1.544", "F 1.069 -2.438 0.873", "F -1.022 2.031 -2.726", "F 1.133 1.860 -1.937", "O -2.143 -0.397 -2.505", "O 3.882 -0.930 -0.378", "O 1.854 -0.720 -2.164", "H 3.237 -0.255 1.016", "H 0.354 2.119 3.266", "H 1.319 2.074 -0.356", "H -0.813 -3.072 2.224", "H -1.132 -1.270 -1.461", "H -3.128 -1.087 0.765", "H -1.724 2.133 0.971", "H -3.965 1.588 1.651", "H -2.118 0.700 2.902", "H -2.649 -0.133 -0.482", "H -0.025 1.963 -2.361", "H -1.749 0.492 -2.670", "H -2.234 -0.811 -3.376", "H 4.073 -1.872 -0.255", "H 3.148 -0.900 -1.051", "H 1.611 0.234 -2.119", "H 1.074 -1.181 -1.790"], "the products' complex": ["O -3.153 1.307 0.711", "Si -3.377 0.570 -0.718", "O -2.852 1.418 -2.004", "O -5.002 0.390 -0.809", "O -2.646 -0.895 -0.724", "Si -1.379 -1.895 -0.695", "O -0.917 -2.322 0.791", "O -0.151 -1.325 -1.585", "N 1.998 -0.245 -0.010", "Si 3.766 -0.643 0.051", "F -1.897 -3.272 -1.356", "F 0.424 -0.646 2.148", "F -0.469 0.874 -2.732", "O 2.590 -1.234 3.559", "O -0.652 1.683 1.462", "O 0.799 2.159 -0.871", "H -2.207 1.453 1.015", "H 1.454 -0.817 -0.687", "H -5.379 0.059 -1.638", "H -0.399 -1.672 1.361", "H -0.279 -0.456 -2.105", "H 1.498 -0.388 0.906", "H 4.293 -0.380 -1.302", "H 3.862 -2.067 0.421", "H 4.359 0.250 1.063", "H -1.920 1.235 -2.334", "H 1.790 0.741 -0.291", "H 1.763 -1.000 3.071", "H 3.038 -0.388 3.702", "H -0.145 1.917 0.652", "H -0.264 0.825 1.766", "H 0.323 1.750 -1.648", "H 1.133 3.017 -1.169"]}, "run_times": ["search by a learned potential (OrbMol-v2) plus a model of solvation (33 atoms): 1,649 s on 32 vCPUs (Intel Xeon).", "convergence of saddles, with the descents to their ends, by B3LYP-D4 in C-PCM water, in PySCF, 7 runs (33 atoms): 323 to 2,230 s each on 16 vCPUs (AMD EPYC, Intel Xeon).", "relaxation of the lowest candidates by B3LYP-D4 in C-PCM water, in PySCF, 3 runs (33 atoms): 713 to 1,233 s each on 16 vCPUs (AMD EPYC).", "vibrations by B3LYP-D4 in C-PCM water, in PySCF, 5 runs (33 atoms): 1,132 to 1,776 s each on 32 vCPUs (AMD EPYC).", "def2-TZVPD single points in PySCF, in four functionals in SMD water, and in ωB97M-V also in C-PCM and a vacuum, 7 runs (33 atoms): 889 to 1,266 s each on 8 vCPUs (AMD EPYC, Intel Xeon).", "search by a learned potential (OrbMol-v2) plus a model of solvation, 3 runs (14 to 19 atoms): 110 to 416 s each on 16 vCPUs (AMD EPYC, Intel Xeon).", "relaxation of the lowest candidates by B3LYP-D4 in C-PCM water, in PySCF, 2 runs (14 to 19 atoms): 283 to 333 s each on 8 vCPUs (AMD EPYC).", "vibrations by B3LYP-D4 in C-PCM water, in PySCF, 2 runs (14 to 19 atoms): 184 to 496 s each on 16 vCPUs (AMD EPYC).", "relaxation of the lowest candidates by B3LYP-D4 in C-PCM water, in PySCF, 3 runs (2 to 14 atoms): 12 to 109 s each on 4 vCPUs (AMD EPYC).", "vibrations by B3LYP-D4 in C-PCM water, in PySCF, 3 runs (2 to 14 atoms): 7 to 177 s each on 4 vCPUs (AMD EPYC).", "search by a learned potential (OrbMol-v2) plus a model of solvation, 2 runs (2 to 7 atoms): 11 to 22 s each on 4 vCPUs (AMD EPYC).", "def2-TZVPD single points in PySCF, in four functionals in SMD water, and in ωB97M-V also in C-PCM and a vacuum, 5 runs (2 to 19 atoms): 11 to 468 s each on 4 vCPUs (AMD EPYC)."]}